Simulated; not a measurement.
{"title": "On amorphous SiO₂ with 1.4 free OH per nm², SOF₂ hands one F to one Si atom, while the rest of it bonds to an O atom", "sort": "barrier of a ligand's transfer to an oxide", "process": "A model of a step in thermal atomic layer etching. Materials and reagents are varied systematically, so this pair needn't be a known or workable etch.", "equation": "O* + SOF₂ → O–SOF* + F*", "notation": "A star marks what is bound to the surface. Each gas is the one written molecule, though some would condense or form dimers, as those of Al and Ga do strongly.", "surface": "amorphous SiO₂ with 1.4 free OH per nm². The reacting atom is one of the top Si atoms, chosen for its low coordination. It starts with 4 O as neighbours. Only paths that hand the ligand to that atom were searched.", "series": [{"series": "On oxides, SOF₂ hands one F to a metal atom, while the rest of it bonds to an O atom", "what_changes": "the surface", "here": "amorphous SiO₂ with 1.4 free OH per nm²"}, {"series": "On amorphous SiO₂ with 1.4 free OH per nm², a reagent hands one F to one Si atom, while the rest of it bonds to an O atom", "what_changes": "the reagent", "here": "SOF₂"}], "method": {"slab": "The slab was cut from a glass that the learned potential PET-MAD-S 1.6 quenched from the melt, and that r²SCAN+rVV10 relaxed to zero stress. Its lower part is held, and the cut bonds there are capped with H or OH. That potential chose which silanols to condense, and annealed the top, and r²SCAN+rVV10 then chose among several forms. For this record DFT relaxed all but the 34 held atoms of the slab's 95 (Si₂₉H₈O₅₈), in a periodic cell of 12.05 by 12.04 Å at 91° (1.45 nm²) that is 25 Å high.", "dft": "Plane-wave PAW DFT, with a cutoff of 570 eV (around which the plane waves fade out), the Γ point alone, Gaussian smearing of 0.02 eV and a dipole correction. Each gas is one molecule in a box, at the same cutoff. Structures were converged on r²SCAN+rVV10's own forces, to 0.03 eV/Å unless a doubt says otherwise, by our optimiser, in which a learned potential only chooses the next point. Each energy is then a single point with a search for lower electronic states, magnetic ones included. The values in HSE06-D3(BJ), rev-vdW-DF2, RPBE and ωB97M-V are such single points on r²SCAN+rVV10's structures, and not those methods' own minima or saddles. RPBE has no dispersion term, so can put a state that dispersion binds, as it does a large adsorbed molecule, far too high.", "search": "Paths were searched with the potential PET-MAD (PET-MAD-S 1.6, learned from r²SCAN without spin), with D3(BJ) added. From 8 choices of reacting atoms it relaxed 224 poses with the bonds half made, tried to climb from 32 of them to saddles, and drove the bonds from 20 other starts, and found 21 paths, repeats included. The choices were of these sorts: S goes to a terminal O of the same Si atom; S goes to a bridging O of the same Si atom. 4 of the lowest paths were then tried in DFT. The record gives one that runs downhill from the gas if there is one, and otherwise the lowest, preferring those without side reactions. Each saddle has a negative curvature in DFT, and was followed down on both sides. A lower path, or another reaction altogether, may exist. Any barrier between the gas and the path's start wasn't searched for in DFT.", "clusters": "A value “on a cluster” is the slab's in ωB97M-V, plus the named method's less ωB97M-V's on H6F2O5SSi2, which is cut from each structure around the reacting atoms, with H on its 5 cut bonds. A gas is its own cluster. Those runs are the DFT code's, all-electron and scalar-relativistic, with the functionals in x2c-TZVPPall with added diffuse functions, and with no counterpoise correction. CCSD(T) is on restricted Hartree–Fock orbitals, with a frozen core and frozen natural orbitals, in x2c-TZVPPall, and MP2 adds the step to x2c-QZVPPall with diffuse functions, without extrapolating. Whatever the cluster leaves out, such as most of a molecule's binding by dispersion, stays the hybrid's. As a test of the cut, the change from r²SCAN+rVV10 to ωB97M-V in the barrier differs by 0.05 eV between cluster and slab, or 4% of that value.", "zero_point_terms": "They are harmonic, from the vibrations of 11 atoms at and around the reacting bonds, with all the others held.", "warnings": "The optimiser's points go through the program's interface for dynamics, which can warn of a trajectory's energy whenever the search jumps to an unrelated structure. A real change of electronic state at a given structure shows against its single point, and is then listed as a doubt."}, "known_errors": ["This sort of step hasn't been checked against measurements on surfaces.", "A search with twice the effort and another seed led DFT to a highest saddle or a product over 0.1 eV lower in 8 of 28 repeated cases (by up to 1.19 eV), and to another sort of outcome in 3. On bare oxides alone, it found a lower one in 4 of 7. A finer k-mesh changed 14 cases' energies by 0.003 eV on average (0.4% of their mean size), and by at most 0.01.", "Molecules and crystals passed our check of the changes between like cases, against measured or tabulated enthalpies, which include the vibrations that these energies lack. r²SCAN+rVV10's mean errors, with their shares of the enthalpies' mean size, were 0.17 eV (5%) for 19 sublimations of halides, 0.10 eV (9%) for 13 gaseous dimers and adducts, 0.31 eV (33%) for 9 gas reactions that each exchange two to four F for Cl (half of it from InF₃ alone) and 0.33 eV (35%) for 4 reactions that form gaseous acetylacetonates. In the first two groups its values mostly lie above the enthalpies. On r²SCAN+rVV10's structures the four shares were 4, 8, 50 and 52% in HSE06-D3(BJ); 11, 10, 39 and 46% in rev-vdW-DF2; 43, 42, 41 and 53% in RPBE; 4, 5, 35 and 24% in ωB97M-V.", "Energies are electronic ones, extrapolated to no smearing, with no zero-point, thermal or entropy terms and no spin–orbit coupling. They hold for this slab and coverage, and the slab's size wasn't varied for this case.", "Products in which the halogen has also taken the site of one of the surface's O weren't sought, so the series leave out the few that turned up. "], "doubts": ["This is one patch of 1.5 nm² of one glass, whose sites differ from each other and from other patches'. It has strained small rings, and hollows about 5 Å deep. Its two silanols are a vicinal pair, with no hydrogen bond. One top Si is strongly flattened, and may be unusually reactive.", "The reacting Si is in a strained three-membered ring, so it's probably more reactive than most of a silica surface."], "reacting_bonds": {"site_and_mechanism": "S goes to a bridging O of the same Si atom", "bonds_to_form": ["F98–Si79", "S96–O80"], "bonds_to_break": ["S96–F98"], "bonds_free_to_break_or_stay": ["O80–Si79"]}, "outcome": "One saddle was found on the path.", "values": [{"quantity": "barrier", "definition": "The energy of the saddle less that of the adsorbed complex. The path itself starts 0.12 eV above the latter, and no barrier between those two was calculated.", "eV": {"r²SCAN+rVV10": 1.26, "CCSD(T) on a cluster": 1.56, "HSE06-D3(BJ)": 1.49, "rev-vdW-DF2": 1.19, "RPBE": 1.37, "ωB97M-V": 1.47}, "agreement": "The slab's 4 methods with dispersion span 0.30 eV, or 24% of r²SCAN+rVV10's value.", "zero_point_term_to_add_eV": {"r²SCAN+rVV10": 0.0}}, {"quantity": "saddle's energy from the gas", "definition": "The energy of the saddle less that of the reactants apart. It's negative where the saddle lies below the gas's level.", "eV": {"r²SCAN+rVV10": 0.77, "CCSD(T) on a cluster": 1.08, "HSE06-D3(BJ)": 1.0, "rev-vdW-DF2": 0.79, "RPBE": 1.53, "ωB97M-V": 0.98}, "agreement": "The slab's 4 methods with dispersion agree on the sign, and span 0.23 eV, or 30% of r²SCAN+rVV10's value. RPBE, without dispersion, has the same sign as r²SCAN+rVV10.", "zero_point_term_to_add_eV": {"r²SCAN+rVV10": 0.03}}, {"quantity": "reverse barrier", "definition": "The energy of the saddle less that of the path's end.", "eV": {"r²SCAN+rVV10": 2.74, "CCSD(T) on a cluster": 3.03, "HSE06-D3(BJ)": 2.95, "rev-vdW-DF2": 2.42, "RPBE": 2.57, "ωB97M-V": 2.85}, "agreement": "The slab's 4 methods with dispersion span 0.53 eV, or 19% of r²SCAN+rVV10's value.", "zero_point_term_to_add_eV": {"r²SCAN+rVV10": -0.02}}, {"quantity": "largest rise", "definition": "Each method's own largest rise from one state to a later one, between the reactants and the products, among the states that it calculated. In r²SCAN+rVV10 it's from the adsorbed complex to the saddle.", "eV": {"r²SCAN+rVV10": 1.26, "CCSD(T) on a cluster": 1.56, "HSE06-D3(BJ)": 1.49, "rev-vdW-DF2": 1.19, "RPBE": 1.53, "ωB97M-V": 1.47}, "agreement": "The slab's 4 methods with dispersion span 0.30 eV, or 24% of r²SCAN+rVV10's value.", "zero_point_term_to_add_eV": {"r²SCAN+rVV10": 0.0}}, {"quantity": "adsorption energy", "definition": "The energy of the adsorbed complex less that of the reactants apart. It's negative where the gas binds, before it reacts. Only places near the reacting sites were searched.", "eV": {"r²SCAN+rVV10": -0.5, "CCSD(T) on a cluster": -0.48, "HSE06-D3(BJ)": -0.48, "rev-vdW-DF2": -0.4, "RPBE": 0.17, "ωB97M-V": -0.49}, "agreement": "The slab's 4 methods with dispersion agree on the sign, and span 0.10 eV, or 20% of r²SCAN+rVV10's value. RPBE, without dispersion, has the opposite sign to r²SCAN+rVV10.", "zero_point_term_to_add_eV": {"r²SCAN+rVV10": 0.03}}, {"quantity": "reaction energy", "definition": "The energy of the path's end less that of the reactants apart. It's negative where the step releases energy. The product is the minimum in which this path ends, and may not be the lowest.", "eV": {"r²SCAN+rVV10": -1.97, "CCSD(T) on a cluster": -1.94, "HSE06-D3(BJ)": -1.94, "rev-vdW-DF2": -1.63, "RPBE": -1.04, "ωB97M-V": -1.87}, "agreement": "The slab's 4 methods with dispersion agree on the sign, and span 0.34 eV, or 17% of r²SCAN+rVV10's value. RPBE, without dispersion, has the same sign as r²SCAN+rVV10.", "zero_point_term_to_add_eV": {"r²SCAN+rVV10": 0.05}}], "rate_constants": {"about": "log₁₀ of rates in s⁻¹ over one saddle at one site, by harmonic transition-state theory. Each takes its method's energies, and r²SCAN+rVV10's quantum vibrations of the atoms that the zero-point terms cover, with those under 50 cm⁻¹ raised to that. The spread is that of the methods with dispersion. It isn't the whole error, since tunnelling, other paths, anharmonic motion and the other atoms' entropy are left out. None is given where a barrier is too low for the theory, or from a molecule that the method binds by under 3kT. They haven't been checked against measurements, and aren't rates of growth or etching.", "tables": [{"of": "From the gas over the saddle. It's for a free site and an ideal gas at 1 Torr, and holds while adsorbed molecules mostly desorb again. None is given where they would mostly fill the site.", "rates": [{"celsius": 150, "log10_per_second": {"r²SCAN+rVV10": -9.5, "CCSD(T) on a cluster": -13.3, "HSE06-D3(BJ)": -12.3, "rev-vdW-DF2": -9.8, "RPBE": -18.6, "ωB97M-V": -12.0}, "spread_in_decades": 3.8}, {"celsius": 250, "log10_per_second": {"r²SCAN+rVV10": -7.6, "CCSD(T) on a cluster": -10.6, "HSE06-D3(BJ)": -9.9, "rev-vdW-DF2": -7.8, "RPBE": -15.0, "ωB97M-V": -9.6}, "spread_in_decades": 3.0}, {"celsius": 350, "log10_per_second": {"r²SCAN+rVV10": -6.2, "CCSD(T) on a cluster": -8.8, "HSE06-D3(BJ)": -8.2, "rev-vdW-DF2": -6.5, "RPBE": -12.4, "ωB97M-V": -7.9}, "spread_in_decades": 2.6}]}, {"of": "From the adsorbed complex over the saddle. The molecule can desorb instead, so this doesn't rank gases by how readily they react.", "rates": [{"celsius": 150, "log10_per_second": {"r²SCAN+rVV10": -3.3, "CCSD(T) on a cluster": -6.9, "HSE06-D3(BJ)": -5.9, "rev-vdW-DF2": -2.4, "RPBE": null, "ωB97M-V": -5.8}, "spread_in_decades": 4.5}, {"celsius": 250, "log10_per_second": {"r²SCAN+rVV10": -0.4, "CCSD(T) on a cluster": -3.3, "HSE06-D3(BJ)": -2.6, "rev-vdW-DF2": 0.3, "RPBE": null, "ωB97M-V": -2.4}, "spread_in_decades": 3.6}, {"celsius": 350, "log10_per_second": {"r²SCAN+rVV10": 1.5, "CCSD(T) on a cluster": -0.9, "HSE06-D3(BJ)": -0.3, "rev-vdW-DF2": 2.1, "RPBE": null, "ωB97M-V": -0.1}, "spread_in_decades": 3.0}]}, {"of": "Backwards from the path's end over the saddle.", "rates": [{"celsius": 150, "log10_per_second": {"r²SCAN+rVV10": -20.5, "CCSD(T) on a cluster": -24.0, "HSE06-D3(BJ)": -23.0, "rev-vdW-DF2": -16.8, "RPBE": -18.5, "ωB97M-V": -21.8}, "spread_in_decades": 7.2}, {"celsius": 250, "log10_per_second": {"r²SCAN+rVV10": -14.3, "CCSD(T) on a cluster": -17.1, "HSE06-D3(BJ)": -16.3, "rev-vdW-DF2": -11.3, "RPBE": -12.7, "ωB97M-V": -15.4}, "spread_in_decades": 5.8}, {"celsius": 350, "log10_per_second": {"r²SCAN+rVV10": -10.1, "CCSD(T) on a cluster": -12.4, "HSE06-D3(BJ)": -11.8, "rev-vdW-DF2": -7.5, "RPBE": -8.8, "ωB97M-V": -11.0}, "spread_in_decades": 4.9}]}]}, "states": {"about": "All of these are r²SCAN+rVV10's, unless a key names another method. An atom's number is its place in the cell, and a bonded neighbour is any atom within about 1.3 times the sum of the covalent radii, which at a saddle can be a mere contact. Energies count from the surface before the step, with any arriving gas far away. An imaginary wavenumber is from DFT's curvature along a direction that the optimiser's model gave, so its size is a lower limit. Stiff vibrations are the harmonic ones above 1300 cm⁻¹, of the atoms around the reacting bonds alone. A slab's gap and edges are those of the whole thin slab at its k-points, surface states and underside included, so they aren't the material's own. Where a molecule has no bound empty level, its LUMO is a state of its box. The dipole is the whole cell's, and is positive where its positive end is on top.", "in_order": [{"state": "the surface before the step", "is": "a minimum", "lengths_Å": {"O80–Si79": 1.67}, "stiff_vibrations_per_cm": [3893], "bonded_neighbours_Å": {"Si79": "O94 1.62, O70 1.62, O68 1.65, O80 1.67", "O80": "Si75 1.67, Si79 1.67"}, "bader_charges_e": {"Si79": 3.34, "O80": -1.67}, "gap_eV": {"r²SCAN+rVV10": 5.78, "HSE06-D3(BJ)": 6.88}, "band_edges_from_the_vacuum_eV": {"r²SCAN+rVV10": {"highest_filled": -7.84, "lowest_empty": -2.07}, "HSE06-D3(BJ)": {"highest_filled": -8.77, "lowest_empty": -1.89}}, "dipole_e_Å": -0.31}, {"state": "the arriving gas", "is": "a molecule of SOF₂", "lengths_Å": {"S96–F98": 1.6}, "stiff_vibrations_per_cm": [1335], "bonded_neighbours_Å": {"S96": "O97 1.42, F98 1.60, F99 1.60", "F98": "S96 1.60"}, "bader_charges_e": {"S96": 2.66, "F98": -0.69}, "homo_lumo_gap_eV": {"r²SCAN+rVV10": 6.36, "HSE06-D3(BJ)": 7.59}}, {"state": "the adsorbed complex", "is": "a minimum off the path, the lowest that was found with the gas whole, which may lie at another site", "energy_eV": -0.5, "lengths_Å": {"S96–F98": 1.61, "O97–H92": 2.01, "S96–O66": 2.82}, "stiff_vibrations_per_cm": [1312, 3874], "bonded_neighbours_Å": {"O66": "Si57 1.67, Si71 1.67", "H92": "O91 0.96", "S96": "O97 1.43, F99 1.60, F98 1.61", "O97": "S96 1.43", "F98": "S96 1.61"}, "bader_charges_e": {"O66": -1.65, "H92": 0.63, "S96": 2.67, "O97": -1.32, "F98": -0.69, "sum over the atoms from the gas": -0.02}, "gap_eV": {"r²SCAN+rVV10": 5.67, "HSE06-D3(BJ)": 6.97}, "dipole_e_Å": -0.4}, {"state": "the path's start", "is": "a minimum", "energy_eV": -0.38, "lengths_Å": {"F98–Si79": 3.56, "S96–O80": 2.99, "S96–F98": 1.62, "O80–Si79": 1.68}}, {"state": "the saddle", "is": "a saddle", "energy_eV": 0.77, "lengths_Å": {"F98–Si79": 1.82, "S96–O80": 2.29, "S96–F98": 1.94, "O80–Si79": 1.95}, "angles_deg": {"S96–F98–Si79": 114, "O80–Si79–F98": 76, "F98–S96–O80": 66, "Si79–O80–S96": 96}, "imaginary_wavenumber_per_cm": 114, "stiff_vibrations_per_cm": [1347, 3862], "bonded_neighbours_Å": {"Si79": "O94 1.62, O68 1.65, O70 1.66, O80 1.95, F98 1.82", "O80": "Si75 1.63, Si79 1.95", "S96": "O97 1.42, F99 1.60, F98 1.94", "F98": "Si79 1.82, S96 1.94"}, "bader_charges_e": {"Si79": 3.34, "O80": -1.54, "S96": 2.45, "F98": -0.72, "sum over the atoms from the gas": -0.16}, "gap_eV": {"r²SCAN+rVV10": 3.22, "HSE06-D3(BJ)": 4.5}, "dipole_e_Å": -0.37}, {"state": "the path's end", "is": "a minimum", "energy_eV": -1.97, "lengths_Å": {"F98–Si79": 1.6, "S96–O80": 1.62, "S96–F98": 3.79, "O80–Si79": 3.36}, "stiff_vibrations_per_cm": [1305, 3818], "bonded_neighbours_Å": {"Si79": "F98 1.60, O70 1.60, O94 1.61, O68 1.63", "O80": "S96 1.62, Si75 1.66", "S96": "O97 1.43, O80 1.62, F99 1.62", "F98": "Si79 1.60"}, "bader_charges_e": {"Si79": 3.35, "O80": -1.46, "S96": 2.6, "F98": -0.88, "sum over the atoms from the gas": -0.27}, "gap_eV": {"r²SCAN+rVV10": 5.93, "HSE06-D3(BJ)": 6.94}, "dipole_e_Å": -0.69}]}, "structures": {"about": "Positions in Å of the reacting groups and the atoms that hold them, with the vacuum along +z. The minima and saddles are r²SCAN+rVV10's. The slab is periodic in its plane, so two bonded atoms may be printed a cell apart.", "the path's start": "O68 11.74 6.12 13.33; O70 9.82 6.10 15.11; Si75 13.24 8.58 14.41; Si79 11.41 6.31 14.94; O80 12.13 7.77 15.37; O94 12.11 5.15 15.83; S96 10.06 9.56 16.57; O97 9.83 8.66 17.65; F98 9.14 9.02 15.36; F99 9.10 10.82 16.84", "the saddle": "O68 11.79 6.30 13.52; O70 9.81 5.60 14.91; Si75 13.38 8.63 14.45; Si79 11.22 6.46 15.06; O80 12.44 7.90 15.56; O94 11.85 5.57 16.27; S96 10.86 9.23 16.54; O97 10.99 8.56 17.78; F98 10.13 7.89 15.34; F99 9.37 9.81 16.56", "the path's end": "O68 11.58 6.04 13.19; O70 9.63 5.04 14.71; Si75 13.37 8.73 14.59; Si79 10.89 6.02 14.66; O80 12.85 8.33 16.11; O94 11.94 5.58 15.80; S96 12.58 9.25 17.41; O97 12.00 8.36 18.36; F98 10.34 7.50 14.91; F99 11.34 10.07 16.75"}, "run_times": ["search for a molecule's low forms with the learned potential OrbMol-v2 (4 atoms): 14 s on 8 vCPUs (AMD EPYC).", "search for the step's paths with the learned potential PET-MAD and D3(BJ) (99 atoms): 4,049 s on 16 vCPUs (AMD EPYC).", "r²SCAN+rVV10 relaxation, with the learned potential PET-MAD choosing the steps, 10 runs (95 to 99 atoms): 47 to 112 s each on 16 vCPUs (AMD EPYC, Intel Xeon).", "r²SCAN+rVV10 single point, with a search for lower electronic states, 13 runs (95 to 99 atoms): 43 to 182 s each on 16 vCPUs (AMD EPYC, Intel Xeon, Intel Xeon 6975P-C).", "r²SCAN+rVV10 relaxation of a molecule in the DFT code, with the learned potential PET-MAD choosing the steps (4 atoms): 87 s on 8 vCPUs (Intel Xeon).", "r²SCAN+rVV10 single point of a molecule in the DFT code, with a search for lower electronic states (4 atoms): 25 s on 8 vCPUs (AMD EPYC 9755).", "r²SCAN+rVV10 search for saddles and their ends in the DFT code, with the learned potential PET-MAD choosing the steps (99 atoms): 555 s on 16 vCPUs (AMD EPYC).", "search for the lowest product with the learned potential PET-MAD and D3(BJ) (99 atoms): 491 s on 16 vCPUs (AMD EPYC).", "rev-vdW-DF2 single point of a molecule in the DFT code, with a search for lower electronic states (4 atoms): 29 s on 8 vCPUs (Intel Xeon).", "RPBE single point of a molecule in the DFT code, with a search for lower electronic states (4 atoms): 12 s on 8 vCPUs (Intel Xeon).", "HSE06-D3(BJ) single point of a molecule in the DFT code, with a search for lower electronic states (4 atoms): 32 s on 8 vCPUs (Intel Xeon).", "ωB97M-V single point of a molecule in the DFT code, with a search for lower electronic states (4 atoms): 76 s on 8 vCPUs (Intel Xeon).", "rev-vdW-DF2 single point, with a search for lower electronic states (95 atoms): 84 s on 16 vCPUs (Intel Xeon).", "RPBE single point, with a search for lower electronic states (95 atoms): 27 s on 16 vCPUs (Intel Xeon).", "HSE06-D3(BJ) single point, with a search for lower electronic states (95 atoms): 12 s on one H100.", "ωB97M-V single point, with a search for lower electronic states (95 atoms): 22 s on one H100.", "rev-vdW-DF2 single points on 3 structures in the DFT code, with a search for lower electronic states (99 atoms): 148 s on 16 vCPUs (Intel Xeon 6975P-C).", "RPBE single points on 3 structures in the DFT code, with a search for lower electronic states (99 atoms): 77 s on 16 vCPUs (Intel Xeon 6975P-C).", "HSE06-D3(BJ) single points on 3 structures in the DFT code, with a search for lower electronic states (99 atoms): 41 s on one H100.", "ωB97M-V single points on 3 structures in the DFT code, with a search for lower electronic states (99 atoms): 87 s on one H100.", "r²SCAN+rVV10 force constants by finite differences in the DFT code, 4 runs (95 to 99 atoms): 608 to 1,172 s each on 16 vCPUs (Intel Xeon, Intel Xeon 6975P-C).", "r²SCAN+rVV10 force constants by finite differences in the DFT code (4 atoms): 103 s on 8 vCPUs (Intel Xeon).", "single points of a molecule or a capped cluster in HSE06-D3(BJ), ωB97M-V, r²SCAN+rVV10, in a triple-zeta basis, in the DFT code, 5 runs (4 to 16 atoms): 4 to 13 s each on 8 vCPUs (AMD EPYC, Intel Xeon).", "CCSD(T) of a molecule or a capped cluster in a triple-zeta basis, with MP2 in a quadruple-zeta one, in the DFT code (12 atoms): 66 s on 16 vCPUs (Intel Xeon).", "CCSD(T) of a molecule or a capped cluster in a triple-zeta basis, with MP2 in a quadruple-zeta one, in the DFT code (4 atoms): 5 s on 8 vCPUs (AMD EPYC).", "CCSD(T) of a molecule or a capped cluster in a triple-zeta basis, with MP2 in a quadruple-zeta one, in the DFT code, 3 runs (16 atoms): 34 to 52 s each on 32 vCPUs (AMD EPYC)."]}